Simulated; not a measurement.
{"formula": "AgScSnS3", "space_group": "Cmcm", "property": "dielectric response", "method": {"name": "r²SCAN perturbation theory, at 0 K", "program": "dft", "known_error": "In our tests against measurements, in r²SCAN, electronic permittivities over 5, in transition metals' compounds, were typically 16% too high (12 crystals)."}, "notes": ["In our tests on crystals that have gaps under 1.5 eV and no Pb or Bi, the electronic permittivity was up to 40% off.", "The indices and the reflectance, at normal incidence, hold well below the gap and above the vibrations, and the polarisability is by Clausius and Mossotti's relation. A single permittivity is a mean over directions, and the single index and the reflectance follow from the mean electronic permittivity. The principal indices are listed lowest first, and the birefringence is their spread.", "Tensors have x along a and y in the plane of a and b, and a Born tensor is that of the atom at its site's listed position, with a row for each direction of the field. An element's sites are numbered in the structure's order.", "The listed frequencies are harmonic, at Γ and transverse, with each degenerate set given once, and a negative one is imaginary. Stability away from Γ wasn't calculated.", "The values leave out spin–orbit coupling.", "The remaining notes are on the crystal's structure and ground state.", "r²SCAN puts Cu's and Ag's filled d levels too high, so such a compound's gap is typically 0.6 to 1.1 eV too narrow, and can close."], "caution": "Some of these results are doubtful; see the notes after them.", "values": {"static_permittivity": null, "electronic_permittivity": 9.84, "ionic_permittivity": null, "refractive_index": 3.14, "principal_refractive_indices": [3.104, 3.124, 3.18], "birefringence": 0.076, "reflectance_below_the_gap": 0.267, "electronic_polarisability_Å3_per_formula_unit": 24.1, "static_permittivity_tensor": null, "electronic_permittivity_tensor": [[9.64, 0, 0], [0, 10.1, 0], [0, 0, 9.76]], "born_charges_e": [{"site": "Ag", "mean": 1.03, "tensor": [[0.68, 0, 0], [0, 0.97, 0], [0, 0, 1.46]]}, {"site": "Sc", "mean": 4.12, "tensor": [[4.81, 0, 0], [0, 4.21, 1.77], [0, 0.55, 3.34]]}, {"site": "Sn", "mean": 3.25, "tensor": [[2.81, 0, 0], [0, 2.34, 0], [0, 0, 4.61]]}, {"site": "S1", "mean": -2.99, "tensor": [[-3.01, 0, 0], [0, -2.7, 0], [0, 0, -3.27]]}, {"site": "S2", "mean": -2.71, "tensor": [[-2.65, 0, 0], [0, -2.41, 0.09], [0, -0.13, -3.07]]}], "infrared_active_frequencies_cm-1": [-31, 44, 72, 76, 99, 117, 127, 207, 218, 229, 257, 261, 293, 305, 324, 329], "permittivity_that_each_adds": null, "other_optical_frequencies_cm-1": [40, 49, 54, 65, 67, 99, 107, 200, 201, 212, 224, 228, 236, 276, 287, 298, 341], "highest_polar_longitudinal_frequency_cm-1": 354}, "structure": {"cell": {"a": 3.763, "b": 14.116, "c": 10.175}, "sites": [["Ag", "4c", 0, 0.3369, 0.25], ["Sc", "4a", 0, 0, 0], ["Sn", "4c", 0, 0.6721, 0.25], ["S", "4c", 0, 0.0434, 0.25], ["S", "8f", 0, 0.3758, 0.0192]], "relaxed_in": "r²SCAN", "starting_structure": "a calculated one from the Open Quantum Materials Database"}, "ground_state": {"method": "r²SCAN", "program": "dft", "energy_above_hull_meV_per_atom": 39, "magnetic_order": "none"}, "notes_on_the_results": {"notes": ["The static permittivity is too unsure to count as a result. A vibration at Γ is imaginary, at 31i cm⁻¹, so in r²SCAN the crystal would distort, unless zero-point motion or heat holds it. The ions' response holds only at a minimum. Moving the atoms along the vibration at 31i cm⁻¹ would lower the space group to Cmc2_1. From the electrons and the real vibrations alone, the static permittivity would be 20.5 along a, 17.4 along b and 20.1 along c, with a mean of 19.3. That leaves out a polar vibration that came out imaginary or at zero, so a real crystal's value may be far higher for a field along that vibration's dipole.", "The lowest optical vibration's kinetic energy is 48% Sn, 25% Sc and 18% S, and the highest one's 93% S.", "By site, the lowest vibration's kinetic energy is 48% Sn, 25% Sc and 15% S2.", "The structure's symmetry forbids piezoelectricity."]}, "run_times": {"this_property": ["r²SCAN DFPT Γ-point phonons, permittivity and Born charges with their ground state (12 atoms, 81 k-points, further k-points of its own for the field's response): 43 s on 16 vCPUs (AMD EPYC).", "r²SCAN DFPT Γ-point phonons with their ground state (12 atoms, 270 k-points): 2.3 min on 16 vCPUs (Intel Xeon).", "Together these used 48 vCPU-minutes."]}}